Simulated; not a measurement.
{"formula": "Cs2PrNdS4", "space_group": "P2/m", "property": "effective masses", "method": {"name": "r²SCAN+rVV10 without spin–orbit coupling or phonons, as the bare bands' conductivity masses, averaged over each edge's carriers at 300 K", "program": "Our DFT code and BoltzTraP2 26.3.1", "known_error": "We have no test with 4f electrons in the core, and in our tests against HSE06 with spin–orbit coupling, r²SCAN's mean masses were 8% off for the electrons of 12 semiconductors and 13% off for the holes of nine, which were mostly too light."}, "notes": ["A carrier's mass is the harmonic mean over directions.", "The distance to the next band is the least at one k-point, among the states within 0.1 eV of the edge.", "Real 4f levels, which are left out, can lie within the gap, and then take the place of a band edge.", "Spin–orbit coupling splits a degenerate valence top, and can make the holes' density-of-states mass lighter.", "Coordinates of k are in the reciprocal axes of the conventional cell.", "The remaining notes are on the crystal's structure and ground state.", "Pr and Nd are calculated as trivalent, with their 4f electrons held in the core, so those moments and levels are left out. Their PAW files are pslibrary's, regenerated with an added f projector that was set by agreement with VASP.", "The gap in r²SCAN+rVV10 is usually too narrow, but the 4f levels that are left out, above all Pr's and Tb's, can really lie inside a wide gap, and make the real one narrower still."], "structure": {"cell": {"a": 7.316, "b": 4.224, "c": 8.423, "beta": 106.83}, "sites": [["Cs", "1a", 0, 0, 0], ["Cs", "1e", 0.5, 0.5, 0], ["Pr", "1f", 0, 0.5, 0.5], ["Nd", "1g", 0.5, 0, 0.5], ["S", "2m", 0.2317, 0, 0.6897], ["S", "2n", 0.2722, 0.5, 0.311]], "relaxed_in": "r²SCAN+rVV10", "starting_structure": "a calculated one from the Alexandria database"}, "values": {"electron_mass_mₑ": 0.51, "electron_masses_by_direction_mₑ": {"at 2° from the normal to the ab plane": 0.62, "across that direction": 0.47}, "electron_density_of_states_mass_mₑ": 1.2, "effective_density_of_conduction_states_at_300_K_per_cm3": 3.3e+19, "conduction_bottom_at": "zone-boundary point k = (0.5, 0.5, −0.5)", "distance_to_the_next_conduction_band_eV": 0.0, "hole_mass_mₑ": 1.1, "hole_masses_by_direction_mₑ": {"along a": 0.77, "along b": 0.77, "normal to the ab plane": 3.8}, "hole_density_of_states_mass_mₑ": 2.0, "effective_density_of_valence_states_at_300_K_per_cm3": 7.1e+19, "valence_top_at": "Γ", "distance_to_the_next_valence_band_eV": 0.0}, "ground_state": {"method": "r²SCAN+rVV10", "program": "our DFT code", "energy_above_hull_meV_per_atom": 3, "magnetic_order_without_4f_moments": "none"}, "notes_on_the_results": {"notes": ["The conduction band comes within 0.02 eV of its bottom at Γ too.", "Two bands meet at the conduction bottom, to within 5 meV.", "Two bands meet at the valence top, to within 5 meV."]}, "run_times": {"this_property": ["Our DFT code, r²SCAN+rVV10 single point with band energies (8 atoms, 36 k-points, bands at 64 k-points): 15 s on 4 vCPUs (Intel Xeon).", "Our DFT code, r²SCAN+rVV10 single point with band energies, 5 runs (8 atoms, 36 k-points): from 5 s (bands at 136 k-points) to 16 s (bands at 320 k-points) on 16 vCPUs (Intel Xeon), summing to 49 s.", "BoltzTraP2, band interpolation and Boltzmann transport (8 atoms, 7 bands, 713 irreducible k-points): 31 s on 4 vCPUs (Intel Xeon).", "Together these used 16 vCPU-minutes."]}}